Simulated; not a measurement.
{"formula": "NiCuAuZn", "space_group": "Pmmm", "property": "optical response and colour of a metal", "method": {"name": "r²SCAN", "program": "dft", "known_error": "In our tests on 21 metals, its reflectance near 633 nm missed the measured one by 4 percentage points in the median, but by 19 to 28 in copper, TiN and AuAl₂, and in an earlier test by 38 in VN."}, "notes": ["The spectrum is that of independent particles, without local fields or spin–orbit coupling. The free electrons' damping isn't calculated, but taken as 0.1 eV. The transitions between bands are smeared by 0.1 eV, and their lifetimes, which would smooth peaks and dips, are left out.", "A reflectance is a flat surface's at normal incidence, and the colour is that of its mirror reflection in daylight. They and ε are means over polarisations. The film is free-standing and has that mean ε, and the sunlight is AM1.5G. The sphere is far smaller than the wavelength, and a value for a range is a mean over photon energy.", "r²SCAN puts the filled d bands of Cu and Au too high, so any transitions from them begin too low, in a true metal by some tenths of an eV.", "The lowest plasmon is taken as the first energy at which ε₁ rises through zero with an ε₂ under 2, or under 5 if that zero is sharp."], "structure": {"cell": {"a": 3.686, "b": 3.716, "c": 3.827}, "sites": [["Ni", "1a", 0, 0, 0], ["Cu", "1d", 0.5, 0, 0.5], ["Au", "1g", 0, 0.5, 0.5], ["Zn", "1f", 0.5, 0.5, 0]], "relaxed_in": "r²SCAN", "starting_structure": "a calculated one from the Alexandria database"}, "values": {"unscreened_plasma_energy_of_free_electrons_eV": 5.46, "least_unscreened_plasma_energy_over_polarisations_eV": 4.13, "polarisation_of_plasmon_and_onset": "along a", "lowest_plasmon_eV": null, "interband_onset_eV": null, "reflectance_percent": {"450 nm": 62, "550 nm": 62, "633 nm": 61, "650 nm": 61}, "permittivity_at_633_nm": {"ε1": -5.2, "ε2": 24}, "interband_ε2": {"0.5 eV": 36, "0.75 eV": 40, "1 eV": 38, "1.25 eV": 32, "1.5 eV": 26, "2 eV": 23, "3 eV": 11, "5 eV": 6.0}, "plasmonic_quality_−ε1/ε2_at_633_nm": 0.22, "colour_CIELAB": {"L*": 83, "a*": -2, "b*": 0, "C*": 2}, "sunlight_absorbed_by_an_opaque_piece_percent": 34, "daylight_through_a_10_nm_film_percent": 19, "width_of_hyperbolic_range_eV": 0.0, "absorption_of_a_small_sphere_in_water_um2_per_um3": {"400 to 700 nm": 15, "700 to 1350 nm": 4.5}, "mean_interband_ε2_from_800_to_2500_nm": 35}, "ground_state": {"method": "r²SCAN", "program": "dft", "energy_above_hull_meV_per_atom": 15, "magnetic_order": "none"}, "notes_on_the_results": {"notes": ["The free electrons' plasma energy is 5.46 eV (6.2 along a, 5.8 along b and 4.1 along c). The plasmon is given for light polarised along a, where the crystal conducts best. That polarisation's ε₁ first rises through zero at 9.50 eV, but with an ε₂ of 2.4 that is too damped to count as a plasmon. With such a loss a zero counts only if its width is under a fifth of its energy, and this one's width is more than that energy. That polarisation has no plasmon up to 24 eV.", "For light polarised along a, the ε₂ of the transitions between bands is already over 1 at 0.3 eV, the lowest energy that is looked at, so no onset is given.", "At 633 nm, depending on the polarisation, it reflects 65% along a, 58% along b and 60% along c, a contrast of 6 points by the unrounded values.", "The absorption of a small sphere of it in water has no strong, clear peak between 0.5 and 5 eV, but rises to 77 μm² per μm³ by 5 eV. The sphere's plasmon needs ε₁ near −3.5 and a small ε₂.", "From 0.50 eV to 1.28 eV, ε₁ is negative for one polarisation and positive for another, and that is the widest of several such stretches. But to count as hyperbolic it has to be larger in size than ε₂ in both, and no such range is 0.05 eV wide. Within that stretch it comes nearest at 0.60 eV, where ε is −80 + 73i along a, −85 + 39i along b and 15 + 52i along c."]}, "run_times": {"this_property": ["r²SCAN single point with independent-particle optics (4 atoms, 1,134 k-points, 567-point k-mesh for the optics, 59 bands, k·p interpolation between the k-points): 48 s on 4 vCPUs (AMD EPYC)."]}}